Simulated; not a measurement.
{"formula": "RaMgBiH", "space_group": "P3m1", "property": "orbital make-up of the electronic states", "method": {"name": "r²SCAN+rVV10, with Löwdin's projections of the states", "program": "our DFT code", "known_error": "In our tests on 61 crystals, our DFT code and VASP agreed within 0.05 eV on a centre and 1 point on a share nine times in ten, but another choice of orbitals often changes a share by 10 to 60% of itself, and typically moves a centre by 0.1 eV, or by 0.3 for an early metal's d and 0.7 for a metal's p."}, "notes": ["Our DFT code projects the states on free atoms' orbitals, made orthogonal by Löwdin's method, and our own script averages over energy, so counts and shares are approximate.", "A shell's centre is the mean energy of the middle 80% of its filled states, over all its element's atoms, and its marks are the means around their 10% and 90% points. Its count includes its share of the bonds, so a formally empty shell has one too.", "Energies are from the valence-band top, and states are counted down to −12 eV, or −17 for Bi 6s and Bi 6p. A shell may have gaps between its marks, so its centre is a mean and needn't be a level. Weight in a distant band can pull a mark far out, and the centre too.", "The shares of the highest filled and the lowest empty state are means over any states that are degenerate with them. Those within 0.3 eV can differ, since a flatter band nearby can outweigh that state.", "The rest of the states lies in shells that aren't named, such as most elements' outer s, or in no orbital, as between the atoms. Most metals' empty p shells aren't projected on, so their neighbours' counts and shares take in part of that weight.", "The empty d shell of Ra is projected on for the shares, and not for the counts.", "The d shell of Ra is wide enough to take in part of the neighbours' states, so its weight in the filled states can be too high.", "These states are calculated without spin–orbit coupling, which would split Bi 6p.", "The remaining notes are on the crystal's structure and ground state.", "Nearly all the compounds of Ra from which the hull is built are copies of like elements' compounds, so a missing competing phase is likelier than usual.", "Without spin–orbit coupling, the gap in r²SCAN+rVV10 of a compound of Pb, Bi or Po can be far wider than the real one, as it is in PbTe and Bi₂Te₃.", "With spin–orbit coupling a gap in r²SCAN+rVV10 is usually too narrow, so it needn't be nearer the real one than the gap without."], "values": {"filled_shells": {"Bi 6s": {"electrons_per_atom": 1.8, "centre_eV": -9.58, "lower_mark_eV": -10.5, "upper_mark_eV": -8.9}, "Bi 6p": {"electrons_per_atom": 5.0, "centre_eV": -0.97, "lower_mark_eV": -2.7, "upper_mark_eV": -0.3}, "H 1s": {"electrons_per_atom": 1.7, "centre_eV": -2.91, "lower_mark_eV": -4.2, "upper_mark_eV": -1.0}}, "shares_within_0.3_eV_of_the_valence_band_top_percent": {"Bi 6p": 78, "Ra 6d": 12, "H 1s": 6, "the rest": 5}, "shares_within_0.3_eV_of_the_conduction_band_bottom_percent": {"Ra 6d": 47, "Bi 6s": 8, "Bi 6p": 6, "H 1s": 1, "the rest": 39}, "shares_of_the_highest_filled_state_percent": {"Bi 6p": 92, "Ra 6d": 5, "the rest": 3}, "shares_of_the_lowest_empty_state_percent": {"Ra 6d": 45, "Bi 6s": 16, "Bi 6p": 7, "the rest": 32}}, "structure": {"cell": {"a": 4.869, "c": 5.452}, "sites": [["Ra", "1a", 0, 0, 0], ["Mg", "1b", "1/3", "2/3", 0.4378], ["Bi", "1c", "2/3", "1/3", 0.5436], ["H", "1b", "1/3", "2/3", 0.0905]], "relaxed_in": "r²SCAN+rVV10", "starting_structure": "a guess, made by putting other elements into another crystal's structure, with its cell estimated from like compounds, by learned potentials and a fit to DFT's volumes"}, "ground_state": {"method": "r²SCAN+rVV10", "program": "our DFT code", "energy_above_hull_meV_per_atom": 0, "magnetic_order": "none"}, "run_times": {"this_property": ["Our DFT code, r²SCAN+rVV10 single point with density of states, 2 runs (4 atoms, 180 k-points, 1,690-point k-mesh for the density of states): 40 to 46 s each on 4 vCPUs (Intel Xeon).", "Of these, the runs added for the analysis of the shells (methods run: r²SCAN+rVV10) used 3.1 vCPU-minutes.", "Of these, the runs added for the analysis of the band edges (methods run: r²SCAN+rVV10) used 2.7 vCPU-minutes.", "A calculation may also rest on runs that weren't added for it."]}}